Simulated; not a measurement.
{"formula": "CaIn6Sn2", "space_group": "P-3m1", "property": "orbital make-up of the electronic states", "method": {"name": "r²SCAN, with Löwdin's projections of the states", "program": "our DFT code", "known_error": "In our tests on 61 crystals, our DFT code and VASP agreed within 0.05 eV on a centre and 1 point on a share nine times in ten, but another choice of orbitals often changes a share by 10 to 60% of itself, and typically moves a centre by 0.1 eV, or by 0.3 for an early metal's d and 0.7 for a metal's p."}, "notes": ["Our DFT code projects the states on free atoms' orbitals, made orthogonal by Löwdin's method, and our own script averages over energy, so counts and shares are approximate.", "A shell's centre is the mean energy of the middle 80% of its filled states, over all its element's atoms, and its marks are the means around their 10% and 90% points. Its count includes its share of the bonds, so a formally empty shell has one too.", "Energies are from the Fermi level, and states are counted down to −17 eV. A shell may have gaps between its marks, so its centre is a mean and needn't be a level. Weight in a distant band can pull a mark far out, and the centre too.", "Densities of states are of both spins, and are converged to about 5%, except beside narrow peaks and in dips. Those at the Fermi level are averaged over about 0.1 eV, so beside a steep edge they take in its tail.", "The rest of the states lies in shells that aren't named, such as most elements' outer s, or in no orbital, as between the atoms. Most metals' empty p shells aren't projected on, so their neighbours' counts and shares take in part of that weight.", "The empty d shell of Ca is projected on for the shares, and not for the counts.", "The d shell of Ca is wide enough to take in part of the neighbours' states, so its weight at the Fermi level can be too high.", "These states are calculated without spin–orbit coupling, which would split In 5p and Sn 5p.", "The remaining notes are on the crystal's structure and ground state.", "r²SCAN puts grey tin, the reference for Sn, about 0.1 eV per atom too far below white tin, the metal (against the real difference in Mehl et al., arXiv:2010.07168). So a metal's formation energy can be about 0.1 eV too high for each Sn atom, as our fit to measured intermetallics also finds, with a wide scatter. That changes its energy above the hull only where elemental Sn is a competing phase."], "structure": {"cell": {"a": 5.378, "c": 9.604}, "sites": [["Ca", "1a", 0, 0, 0], ["In", "2c", 0, 0, 0.3428], ["In", "2d", "1/3", "2/3", 0.173], ["In", "2d", "1/3", "2/3", 0.5075], ["Sn", "2d", "1/3", "2/3", 0.8214]], "relaxed_in": "r²SCAN", "starting_structure": "a calculated one from the Alexandria database"}, "values": {"filled_shells": {"In 5s": {"electrons_per_atom": 1.3, "centre_eV": -4.7, "lower_mark_eV": -8.5, "upper_mark_eV": -1.1}, "In 5p": {"electrons_per_atom": 1.8, "centre_eV": -3.53, "lower_mark_eV": -8.2, "upper_mark_eV": -0.6}, "Sn 5s": {"electrons_per_atom": 1.5, "centre_eV": -6.93, "lower_mark_eV": -9.3, "upper_mark_eV": -2.3}, "Sn 5p": {"electrons_per_atom": 2.7, "centre_eV": -2.81, "lower_mark_eV": -6.4, "upper_mark_eV": -0.5}}, "states_at_the_fermi_level_per_eV_per_atom": 0.42, "mean_states_per_eV_per_atom_in_ranges_from_the_fermi_level": {"−1.5 to 0 eV": 0.46, "−0.3 to 0 eV": 0.42, "0 to 0.3 eV": 0.46, "0 to 1.5 eV": 0.49}, "shares_at_the_fermi_level_percent": {"In 5p": 44, "Sn 5p": 20, "In 5s": 19, "Ca 3d": 7, "Sn 5s": 4, "the rest": 5}, "states_at_the_fermi_level_per_eV_per_atom_of_its_element": {"Ca 3d": 0.27, "In 5s": 0.12, "In 5p": 0.28, "Sn 5s": 0.074, "Sn 5p": 0.38}}, "ground_state": {"method": "r²SCAN", "program": "our DFT code", "energy_above_hull_meV_per_atom": 65, "magnetic_order": "none"}, "notes_on_the_results": {"notes": ["Within 1.5 eV of the Fermi level the density of states, per eV and atom and averaged over about 0.1 eV, is highest (0.55) at +0.45 eV. Within 1.5 eV of the Fermi level it is lowest (0.42) at the Fermi level."]}, "run_times": {"this_property": ["Our DFT code, r²SCAN single point with density of states, 2 runs (9 atoms, 256 k-points, 1,372-point k-mesh for the density of states): 16 s each on 16 vCPUs (AMD EPYC).", "Of these, the runs added for the analysis of the shells (methods run: r²SCAN) used 4.3 vCPU-minutes.", "Of these, the runs added for the analysis of the Fermi level (methods run: r²SCAN) used 4.3 vCPU-minutes.", "A calculation may also rest on runs that weren't added for it."]}}